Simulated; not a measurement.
{"series": "surface segregation, as the crystal changes (dopant: P; its sublattice: anion sites; face: (10-10); cover: none)", "what_changes": "the crystal", "about": "These values are gathered from the members' own records, and the series may have further members that aren't given here. A pair of members is compared in the methods that have both. The methods disagree on it if two put it in opposite orders, each by more than any stated margin, and it's otherwise too close to tell if one is within that margin. Signs are counted likewise. A percentage is null where the mean size is within the margin. Agreement between methods doesn't show that they're right.", "quantities": [{"quantity": "the segregation energy from a deep layer to the lowest site in the outermost layer of the atoms that it replaces, with any cover left in place, in eV", "methods_and_checks": ["Plane-wave PAW DFT on slabs in the DFT code, with no zero-point terms. The structures were relaxed with r²SCAN+rVV10, and any other method is a single point on those. This sort of step missed our check against measurements. Against 6 measured segregation enthalpies on Si(001) and Ge(001), r²SCAN+rVV10 was off by 0.29 eV on average (53% of their mean size), and too low in 4. On the same structures the error was 0.30 eV (53%) in HSE06-D3(BJ), 0.26 eV (47%) in rev-vdW-DF2, 0.28 eV (51%) in RPBE. Of 9 differences over 0.3 eV between those cases, r²SCAN+rVV10 had the right sign in 8, and was off by 0.39 eV (72%) on average. The references are all one laboratory's, from growth that may not have reached equilibrium, and no compound was checked. RPBE has no dispersion term, so can put a state that dispersion binds, as it does a large adsorbed molecule, far too high. The methods' agreement is therefore also counted without it. "], "members": [{"member": "AlN", "r²SCAN+rVV10": -3.1, "HSE06-D3(BJ)": -2.92, "rev-vdW-DF2": -2.95, "RPBE": -3.03, "ωB97M-V": -3.13}, {"member": "GaN", "r²SCAN+rVV10": -2.25, "HSE06-D3(BJ)": -2.13, "rev-vdW-DF2": -2.2, "RPBE": -2.26, "ωB97M-V": -2.35}, {"member": "InN", "r²SCAN+rVV10": -1.61, "HSE06-D3(BJ)": -1.5, "rev-vdW-DF2": -1.55, "RPBE": -1.58}], "agreement": {"margin": 0.03, "all methods but RPBE": {"on_each_member's_sign": {"agree": 3, "disagree": 0}, "on_each_pair's_order": {"agree": 3, "disagree": 0}}, "all methods": {"on_each_member's_sign": {"agree": 3, "disagree": 0}, "on_each_pair's_order": {"agree": 3, "disagree": 0}}, "HSE06-D3(BJ) against r²SCAN+rVV10": {"on_each_member's_sign": {"agree": 3, "disagree": 0}, "on_each_pair's_order": {"agree": 3, "disagree": 0}, "mean_difference": 0.137, "mean_absolute_difference_as_percent_of_the_mean_size": 5.9, "mean_absolute_difference_in_changes_between_members_as_percent_of_their_mean_size": 4.7}, "rev-vdW-DF2 against r²SCAN+rVV10": {"on_each_member's_sign": {"agree": 3, "disagree": 0}, "on_each_pair's_order": {"agree": 3, "disagree": 0}, "mean_difference": 0.0867, "mean_absolute_difference_as_percent_of_the_mean_size": 3.7, "mean_absolute_difference_in_changes_between_members_as_percent_of_their_mean_size": 6.7}, "ωB97M-V against r²SCAN+rVV10": {"on_each_member's_sign": {"agree": 2, "disagree": 0}, "on_each_pair's_order": {"agree": 1, "disagree": 0}, "mean_difference": -0.065, "mean_absolute_difference_as_percent_of_the_mean_size": 2.4, "mean_absolute_difference_in_changes_between_members_as_percent_of_their_mean_size": 8.2}, "RPBE against r²SCAN+rVV10": {"on_each_member's_sign": {"agree": 3, "disagree": 0}, "on_each_pair's_order": {"agree": 3, "disagree": 0}, "mean_difference": 0.03, "mean_absolute_difference_as_percent_of_the_mean_size": 1.6, "mean_absolute_difference_in_changes_between_members_as_percent_of_their_mean_size": 5.4}}}, {"quantity": "the segregation energy from a deep layer to the lowest site in the second outermost layer of the atoms that it replaces, with any cover left in place, in eV", "methods_and_checks": ["Plane-wave PAW DFT on slabs in the DFT code, with no zero-point terms. The structures were relaxed with r²SCAN+rVV10, and any other method is a single point on those. This sort of step missed our check against measurements. Against 6 measured segregation enthalpies on Si(001) and Ge(001), r²SCAN+rVV10 was off by 0.29 eV on average (53% of their mean size), and too low in 4. On the same structures the error was 0.30 eV (53%) in HSE06-D3(BJ), 0.26 eV (47%) in rev-vdW-DF2, 0.28 eV (51%) in RPBE. Of 9 differences over 0.3 eV between those cases, r²SCAN+rVV10 had the right sign in 8, and was off by 0.39 eV (72%) on average. The references are all one laboratory's, from growth that may not have reached equilibrium, and no compound was checked. RPBE has no dispersion term, so can put a state that dispersion binds, as it does a large adsorbed molecule, far too high. The methods' agreement is therefore also counted without it. "], "members": [{"member": "AlN", "r²SCAN+rVV10": -0.94, "HSE06-D3(BJ)": -0.84, "rev-vdW-DF2": -0.85, "RPBE": -0.86, "ωB97M-V": -0.87}, {"member": "GaN", "r²SCAN+rVV10": -0.61, "HSE06-D3(BJ)": -0.51, "rev-vdW-DF2": -0.52, "RPBE": -0.49, "ωB97M-V": -0.56}, {"member": "InN", "r²SCAN+rVV10": -0.31, "HSE06-D3(BJ)": -0.24, "rev-vdW-DF2": -0.27, "RPBE": -0.27}], "agreement": {"margin": 0.03, "all methods but RPBE": {"on_each_member's_sign": {"agree": 3, "disagree": 0}, "on_each_pair's_order": {"agree": 3, "disagree": 0}}, "all methods": {"on_each_member's_sign": {"agree": 3, "disagree": 0}, "on_each_pair's_order": {"agree": 3, "disagree": 0}}, "HSE06-D3(BJ) against r²SCAN+rVV10": {"on_each_member's_sign": {"agree": 3, "disagree": 0}, "on_each_pair's_order": {"agree": 3, "disagree": 0}, "mean_difference": 0.09, "mean_absolute_difference_as_percent_of_the_mean_size": 14.5, "mean_absolute_difference_in_changes_between_members_as_percent_of_their_mean_size": 4.8}, "rev-vdW-DF2 against r²SCAN+rVV10": {"on_each_member's_sign": {"agree": 3, "disagree": 0}, "on_each_pair's_order": {"agree": 3, "disagree": 0}, "mean_difference": 0.0733, "mean_absolute_difference_as_percent_of_the_mean_size": 11.8, "mean_absolute_difference_in_changes_between_members_as_percent_of_their_mean_size": 7.9}, "ωB97M-V against r²SCAN+rVV10": {"on_each_member's_sign": {"agree": 2, "disagree": 0}, "on_each_pair's_order": {"agree": 1, "disagree": 0}, "mean_difference": 0.06, "mean_absolute_difference_as_percent_of_the_mean_size": 7.7, "mean_absolute_difference_in_changes_between_members_as_percent_of_their_mean_size": 6.1}, "RPBE against r²SCAN+rVV10": {"on_each_member's_sign": {"agree": 3, "disagree": 0}, "on_each_pair's_order": {"agree": 3, "disagree": 0}, "mean_difference": 0.08, "mean_absolute_difference_as_percent_of_the_mean_size": 12.9, "mean_absolute_difference_in_changes_between_members_as_percent_of_their_mean_size": 12.7}}}]}